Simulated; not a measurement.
{"formula": "ZnO", "crystal": "ZnO", "space_group": "P6_3mc", "property": "how much a point defect lowers the lattice thermal conductivity", "of": {"defect": "Sb on Zn's site", "site": "2b (0.3333, 0.6667, -0.0003)", "charge": 2, "unpaired_electrons": 1, "guest's_distance_from_that_site_in_r²SCAN_Å": 0.03, "masses_amu": {"Sb": 121.8, "Zn": 65.4}, "1e20_per_cm3_as_percent_of_the_atoms": 0.12}, "series": ["Defects on Zn's site in ZnO, at a charge of +2, as scatterers of heat", "Sb on Zn's site in ZnO, at each charge, as a scatterer of heat", "Sb on Zn's site in different crystals, at a charge of +2, as a scatterer of heat"], "method": {"programs": "VASP 6.6.1 for the forces, phono3py 4.13 for three-phonon scattering and the Boltzmann equation, FourPhonon 1.3 for four-phonon scattering, and our own scripts for the sum over the three lowest branches, isotope scattering (by Tamura's formula), relaxations, force constants and T-matrix", "steps": ["The defect's spin and starting structure were taken from a separate search of ours in VASP, among several structures. By that search's energies in r²SCAN, set against HSE06's band edges, this isn't its stable charge at any Fermi level.", "It was relaxed in r²SCAN in supercells of 72 and 192 sites, and from r²SCAN's structure in HSE06 and in PBEsol in 72, each at that method's own lattice constants, in a uniform background charge, with its spin held. Since one k-point can distort a defect in the small supercell, r²SCAN relaxed it there with 3 symmetric ones, and the force that one alone then leaves was taken out of the other two methods' relaxations. Its distances and stretching constants are given for the large supercell in r²SCAN, and for the small one in the other two. ", "In each of those, force constants were calculated for the guest and its first neighbours, and for any far-moved or spin-bearing atoms and their neighbours, by moves of ±0.02 Å, with symmetry used for equivalent atoms. In r²SCAN's small supercell that was done for the nearest 18 atoms, out to about the second neighbours, and every method takes the outer ones' part from there. HSE06 and PBEsol take the change from the small supercell to the large one from r²SCAN. Further out, to about 9 Å, the change in the force constants comes from the defect's strain and the pure crystal's third-order constants.", "Each phonon's rate of scattering is the T-matrix's, which holds to all orders for one defect in an endless crystal (after Mingo and others, 2010). It's averaged over the defect's orientations, multiplied by the concentration, and added to the phonon's other rates. A rate that is given for a frequency is a weighted mean over the phonons within about 12% of it, each scaled to it as the fourth power (or within about 20% and as the square, for the pure crystal's). So near a sharp resonance it can be far from the rate at that very frequency. Mass and bonds interfere, so their separate parts don't add up to the whole. A resonance here is a frequency at which one scattering channel's phase shift rises through an odd multiple of π/2, where that channel scatters as strongly as it can. It may be sharp or very broad, and is counted only if the shift goes on by at least 0.1π before it falls back. The shifts are found with the crystal's spectrum smoothed over about 0.2% of its highest frequency, so a resonance that needs a sharper feature of that spectrum, such as a flat band's edge, isn't counted. In 200 tests on coarser grids of frequencies and wavevectors, 96% gave the same result within 3%. In the others the lowest resonance moved by up to 60%, or was found on only one grid.", "The pure crystal was relaxed in each method, at 0 K and with no thermal expansion. HSE06's was relaxed in r²SCAN with the hybrid's change in the forces and stress added, as found in a supercell of 72 atoms.", "Its harmonic force constants come from moving each atom by ±0.02 Å, in r²SCAN in a supercell of 192 atoms. HSE06's and PBEsol's are those, plus the method's own difference from r²SCAN in 72 atoms. Each supercell has one k-point, away from Γ, and a cutoff of 420 eV. The dipoles' long-range part has VASP's Born charges in PBEsol, and the electronic permittivity in r²SCAN from our DFT code. It's multiplied by 1.09 in HSE06 and 0.88 in PBEsol, as fitted to their distant force constants.", "Its third- and fourth-order constants were fitted to the forces in small, randomly shaken supercells, in r²SCAN and in PBEsol. HSE06 has no fit of its own. It takes r²SCAN's, with the third order multiplied by 0.94, the ratio of the two methods' cubic forces in one shaken supercell.", "The conductivity is the lattice's alone, with three-phonon, four-phonon and natural isotope scattering, and is a mean over directions unless one is named. Relaxation times were summed over a mesh of 10,625 wavevectors, except in the three lowest branches, which our own script summed over 6,000 distinct ones that crowd towards Γ. There the three- and four-phonon rates are interpolated, with the three-phonon ones near Γ calculated on meshes two and four times as fine. For longer waves than were calculated, both are taken to fall as the square of the frequency. What the full solution of the Boltzmann equation adds to the relaxation times' result was taken from a mesh of 2,025 wavevectors, and the tunnelling between branches was added."], "known_error": "This method missed our pass mark against measurements at 300 K. For 11 impurities that give few free carriers, r²SCAN's added thermal resistivity is typically off by a factor of 1.6, either way, where the mark was 1.5. The worst three are off by 2.5 to 3, and the conductivity itself typically by 22%. Of 21 pairs of their samples that differ clearly, 15 are in the right order. A twelfth impurity gave no result. No oxide is in that check. It's much worse for dopants that give free carriers. For five in Si, 3C-SiC and GaN, the measured added resistivity is typically four times r²SCAN's, and can be far more, probably because the carriers' own scattering is left out. So these values aren't those of a crystal with that many free carriers. The change in the force constants is cut off beyond the nearest atoms, in every method alike. Against r²SCAN's own forces for a frozen sound wave, on ten dopants, that put the bonds' part of the scattering off by about 10% in the middle of the acoustic band, and by a typical factor of 1.5 (2.7 at worst) at the lowest frequencies tested, either way. Against published calculations of 12 defects, r²SCAN's added resistivity is within 40% for nine. For three shallow dopants it's about two to four times smaller than theirs, which we haven't explained."}, "results": {"r²SCAN": {"mean_conductivity_at_300_K_without_free_carriers_W_per_m_K": {"pure": 45.6, "1e17 per cm³": 45.4, "1e18 per cm³": 43.6, "1e19 per cm³": 35.7, "1e20 per cm³": 18.5, "1e21 per cm³": 4.91}, "defects_per_cm3_that_lower_it_by": {"a tenth": 3e+18, "half": 5.9e+19}, "with_1e20_defects_per_cm3": {"fall_at_300_K_percent": 60, "added_thermal_resistivity_at_300_K_m_K_per_kW": 32, "conductivity_at_300_K_with_part_of_the_scattering_W_per_m_K": {"the change of mass alone": 37.5, "the change of the bonds alone": 18.5}, "other_conductivities_W_per_m_K": {"across c, at 300 K": {"pure": 44.1, "with_defects": 18.0}, "along c, at 300 K": {"pure": 48.6, "with_defects": 19.5}, "at 200 K": {"pure": 77.9, "with_defects": 23.0}, "at 400 K": {"pure": 31.5, "with_defects": 15.2}, "at 600 K": {"pure": 18.9, "with_defects": 11.1}, "with boundaries that limit free paths to 20 nm, at 300 K": {"pure": 11.0, "with_defects": 8.13}, "with boundaries that limit free paths to 100 nm, at 300 K": {"pure": 22.2, "with_defects": 12.6}, "with boundaries that limit free paths to 1000 nm, at 300 K": {"pure": 36.3, "with_defects": 15.7}}, "below_which_half_of_the_heat_is_carried_by_relaxation_times_at_300_K": {"frequency_THz": {"pure": 2.4}, "free_path_nm": {"pure": 98}}, "mean_scattering_rates_of_phonons_at_300_K_per_ns": {"1.5 THz": {"by_the_defects": 220, "by_their_mass_alone": 1.1, "by_their_bonds_alone": 310, "in_the_pure_crystal": 14}, "2 THz": {"by_the_defects": 66, "by_their_mass_alone": 5.8, "by_their_bonds_alone": 110, "in_the_pure_crystal": 22}, "3 THz": {"by_the_defects": 70, "by_their_mass_alone": 23, "by_their_bonds_alone": 69, "in_the_pure_crystal": 72}, "4 THz": {"by_the_defects": 63, "by_their_mass_alone": 17, "by_their_bonds_alone": 59, "in_the_pure_crystal": 120}}}, "lowest_resonance": {"frequency_THz": 1.2}, "the_guest's_neighbours": [{"to": "4 O", "distance_Å": 2.01, "stretching_constant_eV_per_Å2": 13.0}], "Zn's_neighbours_in_the_pure_crystal": [{"to": "3 O", "distance_Å": 1.97, "stretching_constant_eV_per_Å2": 6.0}, {"to": "1 O", "distance_Å": 1.98, "stretching_constant_eV_per_Å2": 5.6}], "principal_stiffnesses_against_moving_that_atom_alone_eV_per_Å2": {"Sb": [22.9, 24.9, 24.9], "Zn in the pure crystal": [10.8, 11.5, 11.5]}}, "HSE06": {"mean_conductivity_at_300_K_without_free_carriers_W_per_m_K": {"pure": 51.5, "1e17 per cm³": 51.2, "1e18 per cm³": 48.9, "1e19 per cm³": 38.8, "1e20 per cm³": 19.6, "1e21 per cm³": 5.59}, "defects_per_cm3_that_lower_it_by": {"a tenth": 2.4e+18, "half": 5e+19}, "with_1e20_defects_per_cm3": {"fall_at_300_K_percent": 62, "added_thermal_resistivity_at_300_K_m_K_per_kW": 32, "conductivity_at_300_K_with_part_of_the_scattering_W_per_m_K": {"the change of mass alone": 42.0, "the change of the bonds alone": 20.0}, "other_conductivities_W_per_m_K": {"across c, at 300 K": {"pure": 50.4, "with_defects": 19.4}, "along c, at 300 K": {"pure": 53.7, "with_defects": 20.0}, "at 200 K": {"pure": 88.8, "with_defects": 24.9}, "at 400 K": {"pure": 35.4, "with_defects": 16.1}, "at 600 K": {"pure": 21.1, "with_defects": 11.8}, "with boundaries that limit free paths to 20 nm, at 300 K": {"pure": 11.0, "with_defects": 7.97}, "with boundaries that limit free paths to 100 nm, at 300 K": {"pure": 22.6, "with_defects": 12.3}, "with boundaries that limit free paths to 1000 nm, at 300 K": {"pure": 39.1, "with_defects": 15.7}}, "below_which_half_of_the_heat_is_carried_by_relaxation_times_at_300_K": {"frequency_THz": {"pure": 2.3}, "free_path_nm": {"pure": 140}}, "mean_scattering_rates_of_phonons_at_300_K_per_ns": {"1.5 THz": {"by_the_defects": 330, "by_their_mass_alone": 0.9, "by_their_bonds_alone": 220, "in_the_pure_crystal": 11}, "2 THz": {"by_the_defects": 100, "by_their_mass_alone": 4.5, "by_their_bonds_alone": 180, "in_the_pure_crystal": 18}, "3 THz": {"by_the_defects": 67, "by_their_mass_alone": 31, "by_their_bonds_alone": 69, "in_the_pure_crystal": 66}, "4 THz": {"by_the_defects": 72, "by_their_mass_alone": 20, "by_their_bonds_alone": 69, "in_the_pure_crystal": 130}}}, "lowest_resonance": {"frequency_THz": 1.3}, "the_guest's_neighbours": [{"to": "3 O", "distance_Å": 1.98, "stretching_constant_eV_per_Å2": 14.6}, {"to": "1 O", "distance_Å": 2.0, "stretching_constant_eV_per_Å2": 13.3}], "Zn's_neighbours_in_the_pure_crystal": [{"to": "3 O", "distance_Å": 1.98, "stretching_constant_eV_per_Å2": 5.6}, {"to": "1 O", "distance_Å": 1.99, "stretching_constant_eV_per_Å2": 5.2}], "principal_stiffnesses_against_moving_that_atom_alone_eV_per_Å2": {"Sb": [24.7, 27.0, 27.0], "Zn in the pure crystal": [10.6, 11.4, 11.4]}}, "PBEsol": {"mean_conductivity_at_300_K_without_free_carriers_W_per_m_K": {"pure": 44.0, "1e17 per cm³": 43.8, "1e18 per cm³": 42.8, "1e19 per cm³": 36.4, "1e20 per cm³": 20.2, "1e21 per cm³": 6.5}, "defects_per_cm3_that_lower_it_by": {"a tenth": 4.7e+18, "half": 8e+19}, "with_1e20_defects_per_cm3": {"fall_at_300_K_percent": 54, "added_thermal_resistivity_at_300_K_m_K_per_kW": 27, "conductivity_at_300_K_with_part_of_the_scattering_W_per_m_K": {"the change of mass alone": 36.1, "the change of the bonds alone": 22.4}, "other_conductivities_W_per_m_K": {"across c, at 300 K": {"pure": 42.8, "with_defects": 20.1}, "along c, at 300 K": {"pure": 46.3, "with_defects": 20.4}, "at 200 K": {"pure": 75.2, "with_defects": 26.5}, "at 400 K": {"pure": 30.4, "with_defects": 16.2}, "at 600 K": {"pure": 17.9, "with_defects": 11.5}, "with boundaries that limit free paths to 20 nm, at 300 K": {"pure": 10.4, "with_defects": 7.61}, "with boundaries that limit free paths to 100 nm, at 300 K": {"pure": 20.8, "with_defects": 11.9}, "with boundaries that limit free paths to 1000 nm, at 300 K": {"pure": 34.5, "with_defects": 16.1}}, "below_which_half_of_the_heat_is_carried_by_relaxation_times_at_300_K": {"frequency_THz": {"pure": 2.2}, "free_path_nm": {"pure": 110}}, "mean_scattering_rates_of_phonons_at_300_K_per_ns": {"1.5 THz": {"by_the_defects": 120, "by_their_mass_alone": 1.2, "by_their_bonds_alone": 68, "in_the_pure_crystal": 13}, "2 THz": {"by_the_defects": 120, "by_their_mass_alone": 6.9, "by_their_bonds_alone": 87, "in_the_pure_crystal": 22}, "3 THz": {"by_the_defects": 71, "by_their_mass_alone": 21, "by_their_bonds_alone": 68, "in_the_pure_crystal": 77}, "4 THz": {"by_the_defects": 57, "by_their_mass_alone": 15, "by_their_bonds_alone": 53, "in_the_pure_crystal": 120}}}, "lowest_resonance": {"frequency_THz": 1.5}, "the_guest's_neighbours": [{"to": "3 O", "distance_Å": 2.01, "stretching_constant_eV_per_Å2": 12.8}, {"to": "1 O", "distance_Å": 2.02, "stretching_constant_eV_per_Å2": 11.7}], "Zn's_neighbours_in_the_pure_crystal": [{"to": "4 O", "distance_Å": 1.97, "stretching_constant_eV_per_Å2": 5.6}], "principal_stiffnesses_against_moving_that_atom_alone_eV_per_Å2": {"Sb": [21.6, 23.6, 23.6], "Zn in the pure crystal": [10.4, 10.9, 10.9]}}}, "agreement": "At 300 K, 1e20 of these defects per cm³ lower the mean conductivity by 60% in r²SCAN, 62% in HSE06 and 54% in PBEsol. So the methods roughly agree on the added resistivity, whose largest value is 1.20 times the smallest. Beside that of the Zn that it replaces, the guest's mean stiffness is 115% higher in r²SCAN, 135% higher in HSE06 and 114% higher in PBEsol. In every method the change of the bonds alone scatters more than that of mass. The lowest resonance is at 1.2 THz in r²SCAN, 1.3 THz in HSE06 and 1.5 THz in PBEsol.", "structure": {"host": {"cell_in_Å": {"r²SCAN": {"a": 3.241, "c": 5.22}, "HSE06": {"a": 3.255, "c": 5.244}, "PBEsol": {"a": 3.236, "c": 5.225}}, "sites_in_r²SCAN": [["Zn", "2b", 0.3333, 0.6667, -0.0003], ["O", "2b", 0.3333, 0.6667, 0.3793]], "starting_structure": "a measured one from the Crystallography Open Database"}, "the_guest's_place_in_r²SCAN_as_fractions_of_the_cell": [0.333, 0.667, 0.994], "nearby_atoms_in_r²SCAN_in_Å_from_the_guest_with_x_along_a_and_y_in_the_plane_of_a_and_b": [["Sb", 0.0, 0.0, 0.0], ["O", 0.0, 0.0, 2.01], ["O", 1.65, -0.96, -0.61], ["O", 0.0, 1.91, -0.61], ["O", -1.65, -0.96, -0.61], ["O", 0.0, 0.0, -3.14], ["Zn", 1.66, -0.96, -2.71], ["Zn", 0.0, 1.92, -2.71], ["Zn", -1.67, -0.96, -2.71], ["Zn", 1.7, -0.98, 2.72], ["Zn", -1.71, 2.89, 0.05], ["Zn", 0.0, 1.97, 2.72], ["Zn", 1.65, -2.92, 0.05], ["Zn", 3.36, 0.04, 0.05], ["Zn", 1.71, 2.89, 0.05], ["Zn", -3.36, 0.03, 0.05], ["Zn", -1.71, -0.99, 2.72], ["Zn", -1.65, -2.92, 0.05]]}, "notes": {"on all the methods": ["These values are for this defect alone, spread at random, with no clusters or precipitates. The higher concentrations may be far more than the crystal can dissolve.", "A charged defect comes with free carriers or with other defects that balance its charge, and their own scattering is left out, as is any heat that carriers conduct. For a shallow dopant, the free carriers can scatter more than the dopant does.", "The charge's pull on the ions is included only within the supercell. In 16 tests in r²SCAN, carrying it on to 11 Å by Coulomb's law typically raised the added resistivity by about 10% (from −4 to +21%), so it's probably a little low here, unless other charges screen that pull. The rates at the lowest frequencies typically rose by half, and at most nearly threefold, while some others fell. In 56 more tests it moved the lowest resonance by over 10% in about a tenth, and at most by a factor of two.", "Scattering by the defect's spin, or by its hopping between equivalent distortions, is left out.", "Spin–orbit coupling is left out.", "In r²SCAN, the added resistivity at 1e20 per cm³ changes by 3.4% without the finest mesh of wavevectors, by relaxation times, and by 5.7% if the second neighbours' own force constants come from the strain alone.", "The pure crystal's own force constants and scattering rates were calculated once beforehand, in 715 core-hours, which the runs below leave out.", "VASP prints its BRMIX warning once in a charged cell's first, rough run, since that starts from neutral atoms' density. That one is harmless."], "on HSE06": ["Left free, it lost some of the symmetry of r²SCAN's structure in the small supercell, but gained under 1 meV by that. The single k-point lacks that symmetry too and is the likely cause, so it was relaxed again with the symmetry held, and that is the structure used."]}, "run_times": ["r²SCAN relaxation in VASP, 5 runs (72 to 192 atoms): 1,058 to 6,819 s each on 32 vCPUs (AMD EPYC).", "r²SCAN relaxation in VASP (72 atoms): 463 s on 16 vCPUs (AMD EPYC).", "r²SCAN force constants in VASP, 7 runs (72 atoms): 1,555 to 2,318 s each on 16 vCPUs (AMD EPYC, Intel Xeon).", "the change in the force constants, and the supercell's stability, 8 runs: 1 to 2 s each on 4 vCPUs (AMD EPYC, Intel Xeon).", "r²SCAN force constants in VASP, 3 runs (192 atoms): 8,848 to 10,082 s each on 32 vCPUs (AMD EPYC, Intel Xeon).", "the T-matrix, and the Boltzmann equation in phono3py, 3 runs: 170 to 290 s each on 16 vCPUs (AMD EPYC, Intel Xeon).", "the scattering's phase shifts, for any resonances, 3 runs: 80 to 94 s each on 16 vCPUs (AMD EPYC).", "HSE06 relaxation in VASP, 4 runs (72 atoms): 781 to 2,893 s each on 32 vCPUs (AMD EPYC, Intel Xeon).", "HSE06 single point, with the orbitals' phases, in VASP (72 atoms): 742 s on 32 vCPUs (AMD EPYC).", "HSE06 force constants in VASP, 3 runs (72 atoms): 3,524 to 3,936 s each on 32 vCPUs (AMD EPYC, Intel Xeon).", "PBEsol relaxation in VASP (72 atoms): 616 s on 16 vCPUs (Intel Xeon).", "PBEsol force constants in VASP (72 atoms): 1,438 s on 16 vCPUs (Intel Xeon)."]}